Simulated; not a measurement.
{"formula": "Sr(N3)2", "space_group": "Fddd", "property": "the electronic and static permittivities, Born charges and optical vibrations at Γ", "method": {"name": "the dielectric response, starting from the crystal as relaxed in PBE0", "program": "our DFT code", "run_in": "PBE0", "as_run": ["Our DFT code calculated the response to a field and the vibrations at Γ by perturbation theory in PBE0, for the relaxed crystal. The force constants come from a coarser k-mesh than usual, and are corrected by the change that r²SCAN shows between the two."], "by_quantity": ["birefringence: PBE0, of the electrons alone, at long wavelengths; in size", "refractive index: PBE0, of the electrons alone, at long wavelengths"], "in_general": "Perturbation theory gives the electronic permittivity and, except in most magnets, the Born charges. Where it can't take the ground state's functional, another stands in. Harmonic vibrations give the ions' part. Against measurements, r²SCAN's electronic permittivity was typically 5% off (HSE06's 2%), at worst 31% high or 66% low, and the top frequency 3%. Across 120 crystals, r²SCAN's static permittivity was typically 4% off below 20, and 21% above. Our DFT code gives the electrons' response and force constants. A repeat uses VASP. Our own scripts take slopes where runs give only forces or Berry phases, impose symmetry and sum rules, find the modes, and apply Gonze and Lee's formulas."}, "notes": ["Our DFT code calculated the response to a field and the vibrations at Γ by perturbation theory in PBE0, for the relaxed crystal. The force constants come from a coarser k-mesh than usual, and are corrected by the change that r²SCAN shows between the two."], "structure": {"origin_choice": 2, "cell": {"a": 6.119, "b": 11.576, "c": 12.017}, "sites": [["Sr", "8a", 0.125, 0.125, 0.125], ["N", "16g", 0.125, 0.125, 0.4994], ["N", "32h", 0.0215, 0.3109, 0.9997]], "relaxed_in": "PBE0", "starting_structure": "a measured one from the Crystallography Open Database"}, "values": {"electronic_permittivity": 2.74, "static_permittivity": 6.6, "refractive_index": 1.655, "birefringence": 0.355, "lowest_optical_vibration_at_Γ_in_cm⁻¹": 68, "highest_vibration_at_Γ_without_the_longitudinal_shift_in_cm⁻¹": 2222, "highest_vibration_at_Γ_with_the_longitudinal_shift_in_cm⁻¹": 2303}, "notes_on_the_results": {"notes": ["Electronic permittivity ε∞, with the ions held: 3.29 along a, 2.81 along b and 2.13 along c, with a mean of 2.74. Well below the gap and above the vibrations, the mean gives a refractive index of 1.655, and the birefringence is 0.355.", "Born charges in e, as means over directions: Sr +2.77 (principal values +2.27, +2.77 and +3.25), N1 +1.37 (principal values 0.00, +0.05 and +4.05), N2 −1.38 (principal values −2.92, −0.76 and −0.44).", "Static permittivity, with the ions free and the cell held: 8.42 along a, 6.50 along b and 4.82 along c, with a mean of 6.58. Of the 3.84 that the ions add to the mean, 1.60 comes from the vibration at 166 cm⁻¹ (kinetic energy 52% N and 48% Sr), 0.97 from that at 150 cm⁻¹ (62% N and 38% Sr) and 0.81 from that at 138 cm⁻¹ (53% N and 47% Sr). The polar vibrations' mean frequency, weighted by what each adds and taken over inverse squares, is 160 cm⁻¹.", "Optical vibrations at Γ, without the longitudinal shift, run from 68 to 2222 cm⁻¹, and number 39. The lowest one's kinetic energy is 100% N, and the highest one's 100% N. With the field that a long polar wave brings, the highest frequency in any direction is 2303 cm⁻¹."]}, "run_times": {"this_calculation": ["Our DFT code, PBE0 DFPT Γ-point phonons with their ground state (14 atoms, 3×3×3 k-mesh): 5.8 min on 16 vCPUs (AMD EPYC).", "Our DFT code, r²SCAN DFPT Γ-point phonons with their ground state, 2 runs (14 atoms): 35 s (3×3×3 k-mesh) and 40 s (45 k-points) on 16 vCPUs (Intel Xeon).", "Our DFT code, PBE0 single point (14 atoms, 3×3×3 k-mesh): 10 s on 16 vCPUs (AMD EPYC).", "Our DFT code, PBE0 DFPT permittivity and Born charges with their ground state (14 atoms, 3×3×3 k-mesh): 3.0 min on 16 vCPUs (AMD EPYC).", "Together these used 2.7 vCPU-hours."]}}